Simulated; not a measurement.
{"formula": "GdYAgIn", "space_group": "F-43m", "property": "plasma frequency and Fermi velocity", "method": {"name": "r²SCAN", "program": "The DFT code and BoltzTraP2 26.3.1", "known_error": "In our tests on 28 metals, its plasma frequencies missed the measured ones by 13% in the median and were mostly too high, most of all in the magnets Fe and FeSn, at 1.7 and 2.6 times the measured."}, "notes": ["BoltzTraP2 interpolated the bands from 1638 irreducible k-points. The sums over the Fermi surface are at 300 K, without spin–orbit coupling, averaged over magnetic domains. The plasma frequency is Drude's, unscreened. All electrons are taken to have one mean free path λ, which isn't calculated. Correlations that make electrons heavier are left out.", "These are the figures of the magnetic order that is given, and can change much with that order.", "The remaining notes are on the crystal's structure and ground state.", "r²SCAN can choose the wrong magnetic order in a metal."], "caution": "The crystal's structure or ground state is in some doubt; see the notes after the results.", "structure": {"cell": {"a": 7.442}, "sites": [["Gd", "4a", 0, 0, 0], ["Y", "4b", 0.5, 0.5, 0.5], ["Ag", "4c", 0.25, 0.25, 0.25], ["In", "4d", 0.75, 0.75, 0.75]], "relaxed_in": "r²SCAN", "starting_structure": "a calculated one from the Alexandria database"}, "values": {"plasma_frequency_eV": 2.01, "rms_fermi_velocity_1e5_m_per_s": 2.84, "resistivity_times_mean_free_path_1e-16_ohm_m2": 40.0}, "ground_state": {"method": "r²SCAN", "program": "dft", "energy_above_hull_meV_per_atom": 5, "magnetic_order": "antiferromagnetic"}, "notes_on_the_results": {"notes": ["On their own k-mesh, these sums have 0.50 states per eV and atom at the Fermi level.", "The remaining notes are on the crystal's structure and ground state.", "In its magnetic order, a distortion strains the crystal by up to 0.9%, which is averaged out in the structure that is given."]}, "run_times": {"this_property": ["r²SCAN single point with band energies, 11 runs (8 atoms, 1,372 k-points, spin-polarised): from 59 s (bands at 50 k-points) to 1.7 min (bands at 320 k-points) on 16 vCPUs (Intel Xeon), summing to 15 min.", "BoltzTraP2, band interpolation and Boltzmann transport, 5 runs (8 atoms): from 4 s (10 bands, 50 irreducible k-points) to 25 s (12 bands, 1,638 irreducible k-points) on 4 vCPUs (AMD EPYC), summing to 45 s.", "Together these used 4.2 vCPU-hours."]}}